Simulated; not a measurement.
{"formula": "Ag6GeF12", "space_group": "R-3", "property": "plasma frequency and Fermi velocity", "method": {"name": "r²SCAN", "program": "The DFT code and BoltzTraP2 26.3.1", "known_error": "In our tests on 28 metals, its plasma frequencies missed the measured ones by 13% in the median and were mostly too high, most of all in the magnets Fe and FeSn, at 1.7 and 2.6 times the measured."}, "notes": ["BoltzTraP2 interpolated the bands from 376 irreducible k-points. The sums over the Fermi surface are at 300 K, without spin–orbit coupling. The plasma frequency is Drude's, unscreened. All electrons are taken to have one mean free path λ, which isn't calculated. Correlations that make electrons heavier are left out.", "These are the figures of the magnetic order that is given, and can change much with that order.", "The remaining notes are on the crystal's structure and ground state.", "Without a U, r²SCAN can turn an insulating oxide or halide with moments into a metal.", "r²SCAN can give a metal moments that are too large, or that the real one lacks, and can choose the wrong order."], "caution": "The crystal's structure or ground state is in some doubt; see the notes after the results.", "structure": {"cell": {"a": 9.981, "c": 9.678}, "sites": [["Ag", "18f", 0.0423, 0.2475, 0.6513], ["Ge", "3a", 0, 0, 0], ["F", "18f", 0.0229, 0.2333, 0.3988], ["F", "18f", 0.06, 0.1701, 0.8939]], "relaxed_in": "r²SCAN", "starting_structure": "a calculated one from the Open Quantum Materials Database"}, "values": {"plasma_frequency_eV": 0.58, "rms_fermi_velocity_1e5_m_per_s": 0.68, "resistivity_times_mean_free_path_1e-16_ohm_m2": 105, "lowest_plasma_frequency_eV": 0.31, "highest_plasma_frequency_eV": 0.68, "resistivity_times_mean_free_path_along_best_axis_1e-16_ohm_m2": 78.1, "resistivity_times_mean_free_path_along_worst_axis_1e-16_ohm_m2": 335, "spin_polarisation_of_current_percent": -100}, "ground_state": {"method": "r²SCAN", "program": "dft", "energy_above_hull_meV_per_atom": 4, "magnetic_order": "ferromagnetic", "kind_of_order_is_decided_in_this_method": false}, "notes_on_the_results": {"notes": ["The plasma frequency is 0.68 eV in the ab plane and 0.31 along c, with a root mean square of 0.58.", "The resistivity times λ is 78.1 × 10⁻¹⁶ Ω m² in the ab plane and 335 along c, with a harmonic mean of 105.", "The mean plasma frequency is 0.00 eV for the majority spin and 0.58 eV for the minority spin, which add in squares. In these sums the two spins have 0.00 and 0.41 states per eV and atom. With one relaxation time, the current's spin polarisation is 100%, in favour of the minority spin.", "The remaining notes are on the crystal's structure and ground state.", "The magnetic order is undecided, since the lowest states are too close to rank with confidence.", "The ground state's Fermi level lies about 0.3 eV below a gap of about 1.5 eV, with 2 holes between them for every 19 atoms."]}, "run_times": {"this_property": ["r²SCAN single point with band energies, 5 runs (19 atoms, 324 k-points, spin-polarised): from 24 s (bands at 50 k-points) to 77 s (bands at 376 k-points) on 16 vCPUs (AMD EPYC), summing to 4.5 min.", "BoltzTraP2, band interpolation and Boltzmann transport, 3 runs (19 atoms, 9 bands): from 3 s (50 irreducible k-points) to 4 s (376 irreducible k-points) on 4 vCPUs (AMD EPYC), summing to 10 s.", "Together these used 72 vCPU-minutes."]}}